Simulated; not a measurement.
{"material": "amorphous SiO₂/largely crystalline HfO₂ with an oxide layer of 75% Zr and 25% Sc", "family": "dipole layers between amorphous silica and largely crystalline hafnia", "design": {"dopant": "Zr", "codopant": "Sc", "share": 25}, "added_cations_1e14_per_cm2": {"Sc": 1.81, "Zr": 5.44}, "method": "Learned potentials made this structure. NEP89 quenched the two films, and PET-MAD relaxed them, and then, with every mass set to 25 u, melted the middle of the stack at 5000 K, held it at 3200 K for 4.5 ps, cooled it to 1400 K in 9 ps and then to 100 K, and relaxed it. r²SCAN at 500 eV (PAW, Γ point, dipole correction) then relaxed it for up to 12 steps, towards 0.12 eV/Å. Atoms tagged 0 stayed where the potentials put them, and those tagged 2 moved as one body. The undoped stacks' and crystalline oxides' values were calculated beforehand in the DFT code, with the same PAW files. A threshold shift is the vacuum step of a blank, which is the same stack with a layer of HfO₂, less this stack's.", "check_against_measurements": "This method missed its check: for six elements, differences between mean shifts were 0.32 V off, where 0.25 was allowed and predicting no change gives 0.44. That supports a large change's direction, and not its size. The other quantities are unchecked. Measured with Sc alone, in other stacks: −0.05 V for a whole film of its oxide, with fixed charge taken out (Adachi et al., ECS Transactions 11(4), 157, 2007). No measured shift was compared for Zr.", "limits": "There is no silicon channel, gate metal or fixed charge, and the layer was put at the interface by hand. The potentials have no explicit long-range electrostatics. PET-MAD's energies favour large dipoles more than r²SCAN's do, so it probably exaggerates differences between layers. The slab's free faces can set its gap. The melt's height is fixed by an assumed volume for each oxide, which the added thickness mostly repeats.", "note": "This is one small glass. Its step scatters from glass to glass by 0.6 to 1.2 V, depending on the layer, so only the mean of many is a prediction. A state's shares are as the DFT code divides it among the atoms, and another division would give other shares.", "zero_of_the_shifts": "The blank only adds HfO₂ to HfO₂, which should shift nothing, yet its vacuum step lies 0.26 ± 0.05 V from that of the stack with no layer, for an unknown cause. So the zero of these shifts is unsure by about that much, and those from the blank were mostly more negative than the measured ones. This layer's mean shift is negative from the blank and positive from the stack with no layer, so the calculation doesn't show which way it moves a threshold.", "threshold_shift_of_all_cells_V": {"mean": -0.095, "standard_error": 0.066, "cells": 127, "mean_from_the_stack_with_no_layer": 0.167}, "r2SCAN": {"vacuum_step_hafnia_less_silica_eV": -2.041, "slab_gap_eV": 4.032, "highest_filled_state_shares": {"Si": 0.01, "O": 0.96, "Hf": 0.02, "Sc": 0.0, "Zr": 0.01}, "lowest_empty_state_shares": {"Si": 0.0, "O": 0.4, "Hf": 0.6, "Sc": 0.0, "Zr": 0.0}, "threshold_shift_V": 0.562, "largest_force_left_eV_per_angstrom": 0.088, "dopants": {"Sc": {"effective_coordination_number": 5.07, "oxygen_bond_angstrom": 2.093, "share_of_its_oxygens_on_Si": 0.33, "share_of_its_oxygens_on_Hf": 0.44}, "Zr": {"effective_coordination_number": 5.1, "oxygen_bond_angstrom": 2.062, "share_of_its_oxygens_on_Si": 0.46, "share_of_its_oxygens_on_Hf": 0.46}}, "Si_O_Si_bridges": 40, "oxygens_on_one_Si": 16, "O_O_bonds": 0}, "structure_from_the_learned_potentials": {"cell_angstrom": [10.5, 10.5, 29.0], "elements": "Si O Si O O O O O O Si O O Si O O O Si O O O Si O O O Si O O O O O Si O Si Si Si Si Si Si O O O O O Si Si O O O Si O O Si O Si Si O O Si O Si O O O O Si O O O O O Si O O Hf O O O O O O O O Hf Hf O Hf O O Hf O O O O O O O O O Hf Hf Hf Hf Hf Hf Hf O Hf O O O O O Hf Hf Hf Hf O O O Hf O O O Hf O O O Hf O O O O O Hf Hf O O O O Hf O Hf O O Sc O Zr O O Zr Sc O Zr O O O O O Zr Zr O Zr O O O O O", "tags": "00101001100001000111111100000101000011100011011011010110011001000110111021122122111211212121211222121211122111121121221122221122221212211212122111111111111111111111111", "positions_angstrom": [[4.132, 8.754, 5.861], [2.688, 8.373, 5.159], [10.326, 5.546, 15.275], [7.721, 10.191, 6.222], [8.144, 7.477, 12.624], [3.812, 10.216, 6.468], [1.936, 1.716, 5.979], [4.144, 2.403, 10.241], [1.526, 9.413, 13.123], [5.612, 3.394, 6.573], [0.353, 2.418, 8.069], [10.269, 0.332, 6.575], [8.254, 7.881, 8.396], [10.379, 0.691, 12.249], [8.756, 3.938, 7.831], [3.432, 5.638, 8.279], [9.342, 2.672, 8.662], [2.164, 0.624, 10.845], [1.894, 6.815, 10.426], [6.16, 8.666, 11.241], [3.373, 7.481, 11.067], [4.855, 4.742, 10.5], [8.358, 4.452, 11.964], [9.377, 2.849, 10.232], [0.407, 1.832, 6.531], [3.043, 1.366, 8.248], [9.001, 9.326, 8.379], [4.945, 4.82, 6.149], [0.233, 7.231, 5.48], [9.582, 4.247, 14.546], [9.237, 6.753, 5.919], [3.843, 7.726, 9.528], [8.638, 3.799, 6.204], [2.546, 6.866, 8.904], [3.883, 5.871, 6.724], [1.753, 7.31, 6.006], [8.154, 3.053, 11.246], [8.835, 0.261, 12.399], [4.549, 10.397, 9.939], [9.83, 2.774, 5.703], [2.514, 5.866, 5.829], [5.71, 3.415, 8.177], [7.257, 3.229, 14.476], [9.564, 10.427, 16.808], [7.04, 8.724, 6.003], [8.047, 1.747, 12.263], [2.119, 1.458, 13.345], [8.46, 1.379, 8.184], [5.336, 3.387, 9.766], [8.519, 9.728, 11.189], [4.424, 7.41, 6.749], [7.738, 8.291, 11.287], [5.634, 8.903, 5.198], [4.427, 4.862, 12.097], [1.472, 0.354, 12.36], [9.16, 6.843, 7.542], [8.917, 5.226, 5.491], [3.391, 1.028, 9.818], [8.05, 7.438, 9.922], [3.354, 1.25, 6.68], [6.888, 8.104, 7.524], [6.697, 2.891, 10.533], [7.098, 3.296, 5.907], [4.581, 2.198, 6.168], [8.854, 0.055, 7.334], [0.182, 4.805, 16.712], [8.219, 10.099, 13.73], [1.863, 7.658, 7.626], [3.283, 3.964, 12.791], [4.259, 4.831, 15.758], [4.985, 9.767, 11.387], [8.114, 7.74, 5.256], [9.2, 1.627, 23.787], [6.792, 1.614, 18.53], [0.151, 5.01, 19.673], [6.39, 1.624, 23.837], [9.2, 5.129, 23.784], [8.155, 8.75, 20.08], [1.46, 3.376, 22.025], [3.956, 8.625, 23.788], [2.887, 8.595, 20.121], [2.842, 1.608, 20.113], [1.675, 8.616, 18.311], [10.495, 10.374, 23.414], [5.795, 10.392, 18.268], [4.129, 3.393, 19.728], [3.951, 1.632, 23.783], [8.133, 5.093, 20.194], [7.828, 1.626, 22.314], [5.403, 8.516, 19.813], [3.992, 6.875, 21.828], [6.644, 8.394, 16.255], [9.206, 8.627, 23.787], [8.371, 10.398, 18.024], [3.942, 6.414, 12.14], [3.948, 5.129, 23.788], [6.39, 5.125, 23.838], [3.985, 3.382, 21.828], [6.89, 5.145, 18.485], [5.245, 6.876, 23.414], [6.808, 8.564, 18.291], [2.579, 5.127, 22.312], [9.487, 3.392, 19.821], [9.529, 6.966, 19.697], [5.201, 6.617, 15.835], [6.711, 3.376, 22.024], [10.497, 6.876, 23.409], [2.061, 2.12, 16.22], [5.564, 6.759, 17.958], [8.151, 1.58, 20.163], [5.334, 1.669, 19.992], [9.237, 3.375, 21.83], [4.216, 6.834, 19.698], [1.83, 1.548, 18.087], [7.827, 5.126, 22.313], [4.288, 10.357, 19.731], [9.24, 10.374, 21.83], [1.141, 5.126, 23.835], [0.155, 1.818, 19.373], [9.566, 10.392, 19.754], [1.14, 1.625, 23.841], [6.397, 8.627, 23.839], [6.714, 10.375, 22.022], [5.24, 3.376, 23.412], [5.569, 3.342, 18.149], [5.358, 0.455, 12.403], [6.716, 6.877, 22.027], [5.248, 10.374, 23.412], [1.464, 10.376, 22.025], [3.99, 10.373, 21.831], [0.342, 10.334, 17.885], [9.24, 6.877, 21.827], [0.386, 7.025, 18.199], [2.583, 8.627, 22.314], [2.576, 1.626, 22.314], [2.611, 3.471, 18.329], [2.829, 5.203, 20.164], [1.466, 6.878, 22.02], [0.201, 8.76, 19.916], [10.491, 3.375, 23.414], [1.678, 8.726, 16.313], [7.832, 8.626, 22.315], [1.147, 8.624, 23.837], [2.961, 10.378, 18.193], [5.627, 3.392, 16.018], [7.014, 1.898, 16.558], [7.702, 5.157, 13.699], [5.374, 5.122, 19.909], [9.372, 9.134, 15.936], [8.618, 3.082, 16.07], [5.963, 2.174, 13.111], [8.088, 6.868, 18.33], [2.837, 2.839, 14.463], [7.048, 4.861, 16.437], [4.678, 2.188, 14.658], [3.899, 7.736, 14.971], [9.045, 6.55, 15.035], [6.482, 6.663, 14.334], [1.583, 5.3, 18.246], [7.971, 8.295, 14.677], [3.676, 8.87, 11.849], [2.037, 8.081, 14.572], [2.916, 6.863, 18.099], [1.133, 6.242, 14.655], [5.79, 4.395, 12.881], [9.681, 1.396, 16.169], [8.318, 3.403, 18.199]]}, "structure_after_r2SCAN": {"cell_angstrom": [10.5, 10.5, 29.0], "elements": "Si O Si O O O O O O Si O O Si O O O Si O O O Si O O O Si O O O O O Si O Si Si Si Si Si Si O O O O O Si Si O O O Si O O Si O Si Si O O Si O Si O O O O Si O O O O O Si O O Hf O O O O O O O O Hf Hf O Hf O O Hf O O O O O O O O O Hf Hf Hf Hf Hf Hf Hf O Hf O O O O O Hf Hf Hf Hf O O O Hf O O O Hf O O O Hf O O O O O Hf Hf O O O O Hf O Hf O O Sc O Zr O O Zr Sc O Zr O O O O O Zr Zr O Zr O O O O O", "tags": "00101001100001000111111100000101000011100011011011010110011001000110111021122122111211212121211222121211122111121121221122221122221212211212122111111111111111111111111", "positions_angstrom": [[4.132, 8.754, 5.861], [2.688, 8.373, 5.159], [10.362, 5.81, 15.198], [7.721, 10.191, 6.222], [8.251, 7.614, 12.575], [3.812, 10.216, 6.468], [1.936, 1.716, 5.979], [4.104, 2.469, 10.233], [1.328, 9.355, 12.835], [5.612, 3.394, 6.573], [0.353, 2.418, 8.069], [10.269, 0.332, 6.575], [8.254, 7.881, 8.396], [10.389, 0.882, 12.14], [8.756, 3.938, 7.831], [3.432, 5.638, 8.279], [9.342, 2.672, 8.662], [2.131, 0.63, 10.715], [1.878, 6.894, 10.413], [6.186, 8.775, 11.319], [3.336, 7.601, 11.038], [4.799, 4.827, 10.465], [8.294, 4.657, 11.832], [9.354, 2.924, 10.218], [0.407, 1.832, 6.531], [3.043, 1.366, 8.248], [9.001, 9.326, 8.379], [4.945, 4.82, 6.149], [0.233, 7.231, 5.48], [9.603, 4.575, 14.389], [9.237, 6.753, 5.919], [3.842, 7.765, 9.507], [8.638, 3.799, 6.204], [2.546, 6.866, 8.904], [3.883, 5.871, 6.724], [1.753, 7.31, 6.006], [8.126, 3.218, 11.198], [8.848, 0.444, 12.297], [4.603, 10.479, 9.952], [9.83, 2.774, 5.703], [2.514, 5.866, 5.829], [5.71, 3.415, 8.177], [7.29, 3.528, 14.337], [9.6, 10.799, 16.649], [7.04, 8.724, 6.003], [8.064, 1.925, 12.232], [2.227, 1.269, 13.248], [8.46, 1.379, 8.184], [5.287, 3.458, 9.754], [8.517, 9.881, 11.115], [4.424, 7.41, 6.749], [7.77, 8.424, 11.261], [5.634, 8.903, 5.198], [4.374, 4.994, 12.055], [1.425, 0.339, 12.186], [9.16, 6.843, 7.542], [8.917, 5.226, 5.491], [3.412, 1.067, 9.793], [8.026, 7.503, 9.935], [3.354, 1.25, 6.68], [6.888, 8.104, 7.524], [6.636, 2.994, 10.571], [7.098, 3.296, 5.907], [4.581, 2.198, 6.168], [8.854, 0.055, 7.334], [0.143, 5.047, 16.637], [8.249, 10.31, 13.64], [1.863, 7.658, 7.626], [3.226, 4.05, 12.7], [4.366, 5.306, 15.748], [5.012, 9.882, 11.421], [8.114, 7.74, 5.256], [9.262, 2.036, 23.614], [6.834, 2.014, 18.38], [0.203, 5.406, 19.514], [6.453, 2.034, 23.664], [9.263, 5.538, 23.612], [8.204, 9.156, 19.919], [1.523, 3.785, 21.852], [4.018, 9.035, 23.615], [2.933, 8.996, 19.948], [2.88, 2.007, 19.947], [1.718, 8.998, 18.109], [10.557, 10.783, 23.241], [5.845, 10.775, 18.131], [4.182, 3.792, 19.546], [4.013, 2.041, 23.61], [8.181, 5.485, 20.022], [7.89, 2.036, 22.141], [5.452, 8.912, 19.686], [4.054, 7.284, 21.655], [6.686, 8.764, 16.144], [9.268, 9.037, 23.615], [8.42, 10.811, 17.875], [3.874, 6.534, 12.128], [4.01, 5.538, 23.616], [6.452, 5.534, 23.665], [4.048, 3.792, 21.655], [6.933, 5.529, 18.318], [5.307, 7.285, 23.241], [6.861, 8.959, 18.175], [2.641, 5.536, 22.139], [9.532, 3.792, 19.651], [9.595, 7.345, 19.512], [5.236, 7.077, 15.721], [6.773, 3.786, 21.852], [10.56, 7.285, 23.236], [2.021, 2.429, 16.06], [5.628, 7.164, 17.845], [8.201, 1.98, 20.014], [5.368, 2.07, 19.832], [9.299, 3.784, 21.658], [4.262, 7.235, 19.527], [1.861, 1.928, 17.958], [7.89, 5.536, 22.141], [4.335, 10.746, 19.56], [9.302, 10.784, 21.657], [1.203, 5.536, 23.662], [0.199, 2.214, 19.226], [9.618, 10.789, 19.588], [1.202, 2.034, 23.668], [6.459, 9.037, 23.666], [6.776, 10.784, 21.849], [5.302, 3.786, 23.239], [5.606, 3.741, 17.99], [5.37, 0.601, 12.407], [6.778, 7.287, 21.854], [5.31, 10.784, 23.239], [1.526, 10.786, 21.853], [4.052, 10.782, 21.658], [0.387, 10.739, 17.72], [9.302, 7.287, 21.655], [0.444, 7.389, 18.008], [2.645, 9.036, 22.141], [2.639, 2.036, 22.142], [2.665, 3.846, 18.14], [2.865, 5.608, 19.977], [1.529, 7.287, 21.847], [0.243, 9.144, 19.72], [10.553, 3.784, 23.241], [1.693, 9.102, 16.121], [7.894, 9.036, 22.142], [1.209, 9.034, 23.664], [3.001, 10.769, 18.026], [5.63, 3.806, 15.843], [7.019, 2.268, 16.417], [7.705, 5.472, 13.549], [5.418, 5.514, 19.757], [9.414, 9.455, 15.864], [8.629, 3.438, 15.93], [6.016, 2.349, 13.063], [8.148, 7.255, 18.17], [2.792, 2.796, 14.246], [7.143, 5.192, 16.29], [4.696, 2.458, 14.577], [3.93, 8.145, 14.812], [9.131, 6.863, 15.002], [6.522, 6.992, 14.232], [1.642, 5.678, 18.082], [8.045, 8.555, 14.62], [3.671, 8.991, 11.828], [2.046, 8.31, 14.431], [2.97, 7.26, 17.918], [1.228, 6.457, 14.657], [5.738, 4.634, 12.87], [9.691, 1.743, 15.966], [8.333, 3.751, 18.066]]}, "run_times": ["melt and quench of 2 cells with the learned potential PET-MAD, 64 runs (167 atoms): 2,352 to 5,204 s each on 4 vCPUs (AMD EPYC, Intel Xeon).", "r²SCAN relaxation, 128 runs (167 atoms): 99 to 1,208 s each on 16 vCPUs (AMD EPYC, Intel Xeon).", "HSE06 single point, 4 runs (167 atoms): 460 to 646 s each on 16 vCPUs (AMD EPYC)."]}